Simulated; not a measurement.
{"formula": "Ag2In2GeS6", "space_group": "Cc", "property": "lattice thermal conductivity", "of": {"temperature_K": 600}, "method": {"name": "the phonons' Boltzmann equation with three-phonon, four-phonon and isotope scattering, and wave-like tunnelling between branches, on forces from r²SCAN", "program": "The DFT code, phono3py 4.13 and FourPhonon 1.3, with our own scripts for the force constants", "known_error": "In our tests near 300 K, some in PBEsol, crystals that were too anharmonic for this method or had imaginary modes came out at 0.3 to 4 times the measured value."}, "notes": ["The crystal is taken as perfectly ordered, and any mixing of its elements on one kind of site, as in a solid solution, would usually lower the conductivity, and greatly if their masses differ widely.", "An element's sites are numbered in the order in which the structure lists them.", "Wavevectors q are in the reciprocal axes of the conventional cell.", "The remaining notes are on the crystal's structure and ground state.", "r²SCAN puts Cu's and Ag's filled d levels too high, so such a compound's gap is typically 0.6 to 1.1 eV too narrow, and can close."], "caution": "Some of these results are doubtful; see the notes after them.", "structure": {"cell": {"a": 12.338, "b": 7.255, "c": 12.313, "beta": 109.51}, "sites": [["Ag", "4a", 0, 0.0888, 0], ["Ag", "4a", 0.1991, 0.2845, 0.6499], ["In", "4a", 0.0192, 0.4062, 0.3017], ["In", "4a", 0.3398, 0.0652, 0.9984], ["Ge", "4a", 0.2724, 0.235, 0.2431], ["S", "4a", 0.0085, 0.2613, 0.4812], ["S", "4a", 0.1985, 0.0065, 0.8007], ["S", "4a", 0.2005, 0.2579, 0.0542], ["S", "4a", 0.2207, 0.4841, 0.3175], ["S", "4a", 0.3929, 0.2243, 0.6142], ["S", "4a", 0.4608, 0.2405, 0.2961]], "relaxed_in": "r²SCAN", "starting_structure": "a calculated one from the Materials Project"}, "values": {"conductivity_W_per_m_K": null}, "ground_state": {"method": "r²SCAN", "program": "dft", "energy_above_hull_meV_per_atom": 0, "magnetic_order": "none"}, "notes_on_the_results": {"notes": ["The conductivity isn't settled, since at 600 K the calculated widths of its phonons are on average 12.9% of their frequencies, and we trust this perturbation theory only up to 8%. Without four-phonon scattering, whose calculated rates are unsure once they are so high, the mean width would be 7.7%. The fitted force constants give no imaginary phonon.", "The solution itself came to 0.41 W/(m K), as a mean over directions. That and the figures below may be far off, and count as no values. In our tests, crystals that were too anharmonic mostly came out at 0.4 to 0.9 times their measured conductivities, but CuI at 4 times. The force constants were fitted to the forces in 142 randomly displaced supercells, with Born charges found by perturbation theory with r²SCAN.", "By direction, the solution came to 0.43 W/(m K) along a, 0.34 along b and 0.48 along c, and its principal values are 0.34, 0.40 and 0.49. The lowest lies along b.", "The heat capacity is 1.71 MJ/(m³ K). In displacements as large as classical thermal motion's, the cubic forces are 28% of the harmonic ones. The strongest bonds set that figure, which says little of a loosely held atom. Over all the modes, most of which carry little heat, the phonons' widths are on average 12.9% of their frequencies, and would be 7.7% without four-phonon scattering. Four-phonon collisions make 30% of the scattering of those that carry the heat.", "Half of the heat is carried by phonons below 18 cm⁻¹, and nine tenths below 66, in a spectrum that reaches 436 and whose widest gap runs from 323 to 376. Half is carried by free paths of over 21 nm, in modes that hold 0.16% of the heat capacity. Half is carried by phonons that are faster than 1.7 km/s, and half by those that live longer than 9.6 ps. These medians follow whichever modes still carry the heat, so more scattering can raise them.", "By frequency, in steps of 20 cm⁻¹ from zero, the shares of the heat are 52, 34, 3, 3, 2, 1, 1, 0 and 0%, with 5% above 180. By branch, counted from the lowest at each wavevector, the first 6 carry 32, 39, 14, 1, 0 and 0%, and the other 60 together 14%.", "These are the 8 modes with the largest shares of the heat on this mesh of 350 wavevectors, each with its number of equivalent wavevectors, its frequency, speed and lifetime, and their joint share: branch 2 at q = (0, 0, 1/5), ×2, 12 cm⁻¹, 2.0 km/s, 61 ps, 9.0%; branch 1 at q = (0, 0, 1/5), ×2, 11 cm⁻¹, 1.8 km/s, 41 ps, 5.0%; branch 2 at q = (0, 1/7, 0), ×2, 14 cm⁻¹, 2.0 km/s, 21 ps, 3.9%; branch 3 at q = (1/5, 0, 0), ×2, 20 cm⁻¹, 3.4 km/s, 8.3 ps, 3.5%; branch 2 at q = (1/5, 0, −1/5), ×2, 14 cm⁻¹, 2.0 km/s, 22 ps, 3.4%; branch 2 at q = (0, 1/7, 1/5), ×4, 16 cm⁻¹, 1.7 km/s, 15 ps, 3.2%; branch 1 at q = (1/5, 0, 0), ×2, 10 cm⁻¹, 1.7 km/s, 31 ps, 3.2%; branch 2 at q = (1/5, 1/7, 0), ×4, 17 cm⁻¹, 1.8 km/s, 13 ps, 3.2%. The modes nearest Γ also stand for the longer waves that the mesh misses, so their shares, and those of the lowest frequencies, depend on the mesh. The four-phonon rates are sampled at random, so the lifetime and share of a mode that is scattered mostly that way can be far off.", "It would be 26% higher without four-phonon scattering, the same with one isotope of each element, and the same by relaxation times, which treat every collision as resisting the flow. Tunnelling between modes gives 49% of it, or 0.20 W/(m K), which is left out of the shares of the heat above. Our own correction for the longest sound waves, which phono3py's mesh samples poorly, gives 12% of the conductivity. In grains of 100 nm, whose walls scatter every phonon, it is 0.36 W/(m K), or 88% as much. That includes 0.20 W/(m K) of tunnelling, which was calculated again with the walls' scattering added to the modes' widths. Of the heat in those grains, tunnelling aside, half is carried below 21 cm⁻¹ and nine tenths below 93, and the lowest three branches carry 80%. With tunnelling, the conductivity within such a grain is 0.39 W/(m K) along a, 0.31 along b and 0.40 along c. Tunnelling isn't calculated again for the mean values without four-phonon scattering and with one isotope of each element, but is held at 0.20 W/(m K).", "By the fitted force constants, the lowest optical mode at Γ is 34 cm⁻¹, with 78% of its kinetic energy on Ag (48% on Ag2 and 30% on Ag1), 12% on S and 10% on In; and the lowest mode of the waves that double the cell, at q = (0, 0, 1/2), is 23 cm⁻¹, with 47% of its kinetic energy on Ag (28% on Ag2 and 19% on Ag1), 24% on In (13% on In2 and 12% on In1) and 22% on S. Under 40 cm⁻¹ the fit can be off by tens of cm⁻¹, and can hide a weak instability. A mode can be low because its atoms are heavy, so these shares needn't show which atom is held most loosely.", "At 600 K its phonons are strongly damped. Heat then also shifts their frequencies, which is left out, and can change the value by a third or more.", "A separate calculation of its harmonic spectrum, by frozen waves, found no imaginary mode at its own wavevectors.", "The remaining notes are on the crystal's structure and ground state.", "Learned potentials relaxed some other structures of this formula and put them higher, and DFT didn't calculate them, so one may still be lower."]}, "run_times": {"this_property": ["Drawing of randomly displaced supercells: 3 s on 4 vCPUs (Intel Xeon).", "r²SCAN single point, 146 runs: from 10 s (66 atoms, 6 k-points) to 56 s (110 atoms, 8 k-points) on 16 vCPUs (AMD EPYC), summing to 64 min.", "r²SCAN DFPT permittivity and Born charges with their ground state (22 atoms, 63 k-points, further k-points of its own for the field's response): 2.4 min on 16 vCPUs (AMD EPYC).", "phono3py and FourPhonon, phonon Boltzmann transport with three-phonon scattering and randomly sampled four-phonon processes, after a fit of force constants to given forces (22 atoms, 350 three-phonon q-points): 18 min on 16 vCPUs (AMD EPYC).", "Together these used 23 vCPU-hours."]}}